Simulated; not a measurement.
{"formula": "AlB2", "space_group": "P6/mmm", "property": "dilute substitutional solute", "of": {"solute": "Co"}, "method": {"name": "r²SCAN supercell, relaxed in a fixed cell and corrected for its strain", "program": "dft", "known_error": "In pure non-magnetic metals, plain r²SCAN missed 22 measured heats of solution by 0.13 eV on average and up to 0.5, 32 changes of volume by 0.6 Å³ and up to 3.8, with transition metals' the worst, and 18 bindings with a vacancy by 0.07 eV and up to 0.2, and all three heats at saturation were 0.3 to 0.7 eV too high; no compound was checked."}, "notes": ["One atom of Co took the place of one of Al or B in a supercell of 81 atoms that repeats every 9.6 Å, and the atoms were relaxed in the fixed cell. Each of two unlike sites was calculated."], "structure": {"cell": {"a": 2.993, "c": 3.269}, "sites": [["Al", "1a", 0, 0, 0], ["B", "2d", "1/3", "2/3", 0.5]], "relaxed_in": "r²SCAN", "starting_structure": "a calculated one from the Materials Project"}, "values": {"replaces": "Al", "heat_of_solution_from_its_element_eV": -0.09, "chemical_potential_of_the_replaced_atom_for_that_heat_from_its_element_eV": 0.0, "heat_of_solution_at_saturation_eV": 1.47, "change_of_volume_Å3_per_solute_atom": -2.5, "solute_moment_μB": 1.7}, "ground_state": {"method": "r²SCAN", "program": "dft", "energy_above_hull_meV_per_atom": 18, "magnetic_order": "none"}, "notes_on_the_results": {"notes": ["Its heat of solution on Al is −0.09 eV, counted from ferromagnetic fcc Co (space group Fm-3m, lower in r²SCAN than its usual form), so dissolving it gives off heat. That is for the growth of the host that favours the solute most, with a chemical potential, counted from the element at 0 K, of 0.00 eV for Al, in equilibrium with elemental Al. The heat would be 0.62 eV on B, in the growth that favours each. At saturation the heat on Al is 1.47 eV, with chemical potentials, counted from the elements at 0 K, of −1.56 eV for Co and 0.00 eV for Al, in equilibrium with elemental Al and solid Co₂Al₉ from the Materials Project. The higher the heat at saturation, the less dissolves. r²SCAN puts the magnetic metal Co too low in energy beside many of its compounds, so a heat that is counted from it may be some tenths of an eV too high, above all where the solute loses its moment.", "With the Co on Al, relaxing moves the nearest atoms: 12 B by under 0.01 Å. The Co stays on the site, and as nearest neighbours has 12 B at 2.38 Å. By the cell's stress and the host's bulk modulus, each atom of Co would shrink the crystal by 2.5 Å³, or 30% of a mean atom's volume. The Co has a moment of 1.71 μB. A real solute's may fluctuate or be screened, which this calculation can't show, and its size and heat depend on it. The cell has a net moment of 1.84 μB, along the solute's.", "On B the Co would change the volume by +10.7 Å³, has next to no moment, and has 3 B at 1.92 Å.", "No site between the atoms was calculated. Each cell was relaxed again after the Co had been pushed 0.3 Å off its place, so that no symmetry could hold it. That gained no more than 0.02 eV. A lower form may still have been missed. Zero-point motion and the entropy of vibrations are left out."]}, "run_times": {"this_property": ["Choice of a supercell: 3 s on 16 vCPUs (AMD EPYC).", "r²SCAN single point (3 atoms, 5,832 k-points): 15 s on 16 vCPUs (Intel Xeon).", "r²SCAN single point, 6 runs: from 11 s (3 atoms, 5,832 k-points) to 86 s (81 atoms, 6×6×6 k-mesh, spin-polarised) on 16 vCPUs (AMD EPYC), summing to 3.1 min.", "r²SCAN relaxation in a fixed cell, 9 runs (81 atoms, 3×3×3 k-mesh): from 10 s (4 steps) to 85 s (spin-polarised, 7 steps) on 16 vCPUs (AMD EPYC), summing to 4.9 min.", "Together these used 2.2 vCPU-hours.", "Its runs, timed or not, include those on the perfect crystal, but not any shared ones behind its elements' energies and its competing phases."]}}